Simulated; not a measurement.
{"step": "Cu(P(CH3)3)(acac)* + O* → Cu(CH3C(O)CHC(CH2)O)(P(CH3)3)* + OH*", "abbreviations": {"acac": "acetylacetonate, C5H7O2"}, "face": "Cu(111)", "about": "Part of a network of reactions for the thermal atomic layer deposition of Cu on itself. The slab was cut from the crystal at rev-vdW-DF2's lattice (a = 3.608 Å), and is 6.2 Å thick, with its lowest 50% of atoms held. In rev-vdW-DF2's tests of this slab with Cl, CO and an adatom, a finer k-mesh than the energies' moved an energy of adsorption by up to 0.02 eV (1.4%), a wider cell (where the site was the same) by 0.03 eV (2.2%), and more held layers by 0.04 eV (3.0%), where the percentages are of those energies' mean size.", "method": "Plane-wave PAW DFT in our DFT code. rev-vdW-DF2 made the structures and vibrations, from starts that learned potentials proposed, and r²SCAN+rVV10, optB88-vdW and RPBE are single points on those structures. optB88-vdW is close kin to rev-vdW-DF2, so their agreement shows little, and RPBE has no dispersion, so it binds large fragments too weakly. A star marks what is adsorbed. Each fragment is alone in its cell on a clean face, where a film that grows is crowded and rough. Energies are electronic, with no zero-point energy unless they say so. The slab is Cu100, with its lowest 50 atoms held, in a cell of 1.41 nm² by 25 Å, with a dipole correction. Its k-mesh is 2×2 shifted for structures and 3×3 shifted for energies, which are extrapolated from a Gaussian smearing of 0.2 eV. Each energy had a search for lower electronic states. rev-vdW-DF2's also tested for a magnet, and the other methods have spin only where it found one. Wavenumbers are with the slab held still, so by the reduced mass the stretch of a bond to one of its atoms is too low, by up to about half where that atom is much the lighter. Reactants and products are each at their lowest found, and apart, from runs that aren't among those timed here. For a metal complex that any cycle doses, a whole silane, H2, O2, O3 and N2O, that is only among the forms in which it lands from the gas. Atoms count as bonded within 1.22 times the sum of their covalent radii plus 0.1 Å, and hollows of different stacking aren't told apart.", "search": "The learned potential PET-MAD began 18 scans and 40 guesses with the bonds half made, and refined the lowest, which it also tried at 24 other places. Another learned potential climbed from 32 copies of the lowest tops. DFT tried 4 of the lowest paths, and a lower one may exist. Moves between sites and conformers are taken to be faster than the step. One calculator jumped between all these structures, which is the likely cause of any warning on its trajectory's energy.", "known_errors": ["Against 15 barriers of small molecules on Ru, Rh, Ir and NiAl, derived from measurements (three are those of functionals that match molecular beams, one of them RPBE), the mean absolute error was 0.41 eV (46% of the mean size) in rev-vdW-DF2, 0.50 (55%) in r²SCAN+rVV10, 0.35 (39%) in optB88-vdW and 0.16 (18%) in RPBE. On average rev-vdW-DF2 put the 7 from the gas 0.56 eV (77%) too low, the 5 splittings on the surface 0.29 eV (31%) too low and the 3 recombinations 0.28 eV (22%) too high. In rev-vdW-DF2, 29 differences between them of over 0.2 eV (0.87 on average) were 58% off, and 86% had the right sign. So rev-vdW-DF2 missed our pass mark (0.2 eV and 25%, with differences under 50% off and 85% right in sign). RPBE met it. Trends between faces are barely tested. No measured case had a halogen, a precursor or a large ligand, or was on Mo or a silicide.", "In all 26 whole reactions that were checked against tabulated enthalpies (of metal halides, carbonyls and RuO₄), all four methods put the way from the gaseous precursor to the film too far uphill, by a mean 1.6 to 1.9 eV a molecule (47% to 57% of the mean size). Their spread doesn't show this error, and how it's shared among the steps is unknown.", "A random 162 steps were searched again on PET-MAD alone, about three times as hard and from another seed. In rev-vdW-DF2 its top was over 0.1 eV lower (about 14% of a typical barrier) in 24, and that much higher in 11. Only 10 of the lower ones were converged saddles that lead to the products, and those were at most 0.5 eV lower.", "As a test of the program alone, VASP made r²SCAN+rVV10 single points on the same structures for 1099 steps of smaller fragments without spin. Its barriers differed from our DFT code's by a mean 0.004 eV (0.6% of their mean size), and by at most 0.03."], "outcome": "The top is a saddle that was converged on DFT's forces, with a negative curvature along its mode. DFT relaxations from its two sides gave the structures before and after it. Those could stop at 0.05 eV/Å, so either may be a shelf and no true minimum.", "top_above_the_reactants_eV": {"rev-vdW-DF2": 0.44, "r²SCAN+rVV10": 0.42, "optB88-vdW": 0.49, "RPBE": 0.65, "range": "0.23 eV, 46% of their mean size (0.07 eV without RPBE)"}, "reaction_energy_eV": {"rev-vdW-DF2": -0.23, "r²SCAN+rVV10": -0.44, "optB88-vdW": -0.15, "RPBE": 0.11, "range": "0.55 eV, 237% of their mean size (0.29 eV without RPBE)", "signs": "differ, but only by RPBE's"}, "rates": {"about": "By transition-state theory, at kT/h over the highest in free energy of the top and the two sides, with no tunnelling, diffusion or count of equivalent paths. Where two fragments meet, a constant is per site, and is to be multiplied by both coverages. The adsorbate's atoms vibrate harmonically on a rigid slab, with imaginary modes and those under 50 cm⁻¹ raised to that, which understates the entropy of what is loosely bound.", "°C": [200, 300, 400], "forward": {"rev-vdW-DF2_zero_point_change_to_the_top_eV": -0.14, "rev-vdW-DF2_prefactor_over_the_top_at_300_°C_per_s": "7.7e+11", "log10_rate_constant_per_s": {"rev-vdW-DF2": [8.8, 9.3, 9.7], "r²SCAN+rVV10": [8.9, 9.5, 9.9], "optB88-vdW": [8.2, 8.9, 9.3], "RPBE": [6.5, 7.4, 8.1], "range": [2.4, 2.1, 1.8], "range_without_RPBE": [0.7, 0.6, 0.6]}}, "backward": {"rev-vdW-DF2_zero_point_change_to_the_top_eV": -0.11, "rev-vdW-DF2_prefactor_over_the_top_at_300_°C_per_s": "3.1e+12", "log10_rate_constant_per_s": {"rev-vdW-DF2": [6.6, 7.6, 8.3], "r²SCAN+rVV10": [4.5, 5.9, 6.9], "optB88-vdW": [6.9, 7.9, 8.6], "RPBE": [7.9, 8.7, 9.3], "range": [3.4, 2.8, 2.4], "range_without_RPBE": [2.4, 2.0, 1.7]}}}, "in_rev-vdW-DF2": {"apart": {"Cu(P(CH3)3)(acac)*": "Cu to 3 Cu; C to 1 Cu", "O*": "O to 3 Cu", "Cu(CH3C(O)CHC(CH2)O)(P(CH3)3)*": "Cu to 3 Cu; C to 1 Cu (×2); O to 1 Cu", "OH*": "O to 3 Cu"}, "along_the_path": {"before": {"eV_against_the_top_on_the_structures_mesh": -0.45, "parting_C2–H3_Å": 1.1, "forming_H3–O29_Å": 2.17, "bonded": "Cu to 3 Cu; C to 1 Cu; O to 3 Cu"}, "top": {"eV_against_the_top_on_the_structures_mesh": 0.0, "parting_C2–H3_Å": 1.42, "forming_H3–O29_Å": 1.2, "bonded": "Cu to 3 Cu; O to 1 Cu; C to 1 Cu; O to 3 Cu"}, "after": {"eV_against_the_top_on_the_structures_mesh": -0.11, "parting_C2–H3_Å": 1.95, "forming_H3–O29_Å": 1.0, "bonded": "Cu to 3 Cu; O to 1 Cu; C to 1 Cu; O to 3 Cu"}}, "at_the_top": {"bonds_to_the_slab_Å": {"Cu1–Cu(s)": [2.42, 2.46, 2.71], "O7–Cu(s)": [2.1], "C8–Cu(s)": [2.18], "O29–Cu(s)": [1.96, 1.96, 1.97]}, "own_bonds_Å": {"C2–C6": 1.42, "Cu1–O7": 2.23, "C6–O7": 1.3, "C6–C8": 1.48, "C8–C10": 1.45, "C10–C11": 1.51, "Cu1–O15": 2.0, "C10–O15": 1.27, "Cu1–P20": 2.21, "C16–P20": 1.83, "P20–C21": 1.84, "P20–C25": 1.83, "H3–O29": 1.2}, "bader_charge_e": -0.97, "bader_charges_e": {"Cu1": 0.42, "C2": -0.17, "C6": 0.69, "O7": -1.14, "C8": -0.17, "C10": 0.81, "C11": -0.0, "O15": -1.15, "C16": -0.55, "P20": 1.59, "C21": -0.52, "C25": -0.55, "O29": -1.06}, "work_function_eV": {"clean": 5.04, "with_it": 3.97}, "d_band_centre_of_the_bonded_atoms_when_clean_eV": -2.45, "largest_move_of_a_slab_atom_Å": 0.19, "wavenumbers_cm-1": "1107i 30 37 48 52 64 75 90 97 120 128 139 147 152 188 195 196 206 209 213 219 241 247 252 262 304 334 343 378 434 527 547 568 605 647 649 679 710 719 769 823 827 837 900 905 929 932 937 943 985 993 1000 1163 1203 1215 1265 1265 1282 1286 1310 1336 1386 1388 1395 1398 1402 1406 1410 1419 1420 1472 1488 2916 2920 2928 2938 2994 2995 2995 3008 3020 3021 3022 3025 3029 3036 3098", "structure_Å": "Cu1 0.00 0.00 2.01; C2 -4.01 -1.12 3.32; H3 -4.88 -1.46 2.25; H4 -3.75 -2.12 3.69; H5 -4.66 -0.53 3.97; C6 -2.98 -0.43 2.63; O7 -1.94 -1.09 2.19; C8 -3.13 1.01 2.34; H9 -4.12 1.39 2.61; C10 -2.08 1.91 2.76; C11 -2.47 3.28 3.26; H12 -2.53 3.24 4.36; H13 -1.71 4.02 2.98; H14 -3.45 3.60 2.87; O15 -0.85 1.62 2.83; C16 1.04 -2.93 3.51; H17 1.52 -3.38 2.62; H18 1.50 -3.35 4.42; H19 -0.03 -3.17 3.48; P20 1.25 -1.11 3.46; C21 0.71 -0.60 5.13; H22 0.84 0.49 5.24; H23 1.28 -1.12 5.92; H24 -0.36 -0.82 5.25; C25 3.06 -0.88 3.52; H26 3.52 -1.31 2.62; H27 3.30 0.19 3.54; H28 3.49 -1.37 4.41; O29 -5.48 -1.72 1.25; Cu(s) -1.66 -1.00 0.11; Cu(s) -0.44 1.26 -0.06; Cu(s) 0.88 -1.03 0.00; Cu(s) -3.03 1.28 0.18; Cu(s) -5.54 -3.30 0.09; Cu(s) -6.89 -0.94 0.11; Cu(s) -4.23 -0.96 -0.07"}}, "notes": ["Whatever has over nine atoms other than H is in a wider cell than the rest. Each energy is taken against its own cell's clean slab."], "run_times": ["a search for a fragment's poses with the learned potential PET-MAD (128 atoms): 1,781 s on 16 vCPUs (AMD EPYC).", "a search for a step's saddles with the learned potential PET-MAD (129 atoms): 1,393 s on 16 vCPUs (Intel Xeon).", "rev-vdW-DF2 search for a saddle and its ends in our DFT code, with the learned potential PET-MAD choosing the steps, 2 runs (129 atoms): 1,464 to 1,663 s each on 16 vCPUs (AMD EPYC, Intel Xeon).", "rev-vdW-DF2 relaxation of a slab in our DFT code (100 atoms): 52 s on 16 vCPUs (AMD EPYC).", "rev-vdW-DF2 single point on a slab in our DFT code, with a search for lower electronic states, 3 runs (100 to 129 atoms): 39 to 1,052 s each on 16 vCPUs (AMD EPYC, Intel Xeon).", "r²SCAN+rVV10 single point on a slab in our DFT code, with a search for lower electronic states, 2 runs (100 to 129 atoms): 264 to 592 s each on 16 vCPUs (AMD EPYC, Intel Xeon).", "optB88-vdW single point on a slab in our DFT code, with a search for lower electronic states, 2 runs (100 to 129 atoms): 192 to 194 s each on 16 vCPUs (Intel Xeon).", "RPBE single point on a slab in our DFT code, with a search for lower electronic states, 2 runs (100 to 129 atoms): 109 to 118 s each on 16 vCPUs (AMD EPYC, Intel Xeon).", "searches for saddles and their ends with a learned potential, and not DFT (129 atoms): 17 s on one shared H100.", "rev-vdW-DF2 force constants of an adsorbate by finite differences in our DFT code, 5 runs (129 atoms): 1,322 to 4,924 s each on 16 vCPUs (AMD EPYC, Intel Xeon)."]}